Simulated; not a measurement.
{"formula": "LiCeCd6", "space_group": "P4/mmm", "property": "plasma frequency and Fermi velocity", "method": {"name": "r²SCAN", "program": "The DFT code and BoltzTraP2 26.3.1", "known_error": "In our tests on 28 metals, its plasma frequencies missed the measured ones by 13% in the median and were mostly too high, most of all in the magnets Fe and FeSn, at 1.7 and 2.6 times the measured."}, "notes": ["BoltzTraP2 interpolated the bands from 2767 irreducible k-points. The sums over the Fermi surface are at 300 K, without spin–orbit coupling. The plasma frequency is Drude's, unscreened. All electrons are taken to have one mean free path λ, which isn't calculated. Correlations that make electrons heavier are left out.", "These are the figures of the magnetic order that is given, and can change much with that order.", "Where Ce's 4f states lie at the Fermi level, their correlation can make the real velocity and plasma frequency far lower.", "The remaining notes are on the crystal's structure and ground state.", "r²SCAN leaves the 4f electron of trivalent Ce at the Fermi level, which can make an insulator a metal. A partly filled 4f shell has several states in r²SCAN, and a calculation can end in one that is up to 0.1 eV per atom above the lowest.", "r²SCAN can give a metal moments that are too large, or that the real one lacks, and can choose the wrong order."], "structure": {"cell": {"a": 4.867, "c": 7.567}, "sites": [["Li", "1a", 0, 0, 0], ["Ce", "1d", 0.5, 0.5, 0.5], ["Cd", "1b", 0, 0, 0.5], ["Cd", "1c", 0.5, 0.5, 0], ["Cd", "4i", 0, 0.5, 0.2227]], "relaxed_in": "r²SCAN", "starting_structure": "a calculated one from the Open Quantum Materials Database"}, "values": {"plasma_frequency_eV": 3.82, "rms_fermi_velocity_1e5_m_per_s": 5.74, "resistivity_times_mean_free_path_1e-16_ohm_m2": 21.7, "lowest_plasma_frequency_eV": 3.37, "highest_plasma_frequency_eV": 4.03, "resistivity_times_mean_free_path_along_best_axis_1e-16_ohm_m2": 20.9, "resistivity_times_mean_free_path_along_worst_axis_1e-16_ohm_m2": 23.5}, "ground_state": {"method": "r²SCAN", "program": "dft", "energy_above_hull_meV_per_atom": 25, "magnetic_order": "antiferromagnetic"}, "notes_on_the_results": {"notes": ["The plasma frequency is 4.03 eV in the ab plane and 3.37 along c, with a root mean square of 3.82. On their own k-mesh, these sums have 0.38 states per eV and atom at the Fermi level.", "The resistivity times λ is 20.9 × 10⁻¹⁶ Ω m² in the ab plane and 23.5 along c, with a harmonic mean of 21.7."]}, "run_times": {"this_property": ["r²SCAN single point with band energies, 14 runs (16 atoms, 245 k-points, spin-polarised): from 21 s (bands at 27 k-points) to 4.6 min (bands at 922 k-points) on 16 vCPUs (Intel Xeon), summing to 36 min.", "BoltzTraP2, band interpolation and Boltzmann transport, 6 runs (16 atoms, 18 bands): from 5 s (27 irreducible k-points) to 98 s (2,767 irreducible k-points) on 4 vCPUs (AMD EPYC), summing to 2.5 min.", "Together these used 9.9 vCPU-hours."]}}